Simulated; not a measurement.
{"material": "amorphous SiO₂/largely crystalline HfO₂ with an oxide layer of 75% Ta and 25% Ga", "family": "dipole layers between amorphous silica and largely crystalline hafnia", "design": {"dopant": "Ga", "codopant": "Ta", "share": 75}, "added_cations_1e14_per_cm2": {"Ga": 1.81, "Ta": 5.44}, "method": "Learned potentials made this structure. NEP89 quenched the two films, and PET-MAD relaxed them, and then, with every mass set to 25 u, melted the middle of the stack at 5000 K, held it at 3200 K for 4.5 ps, cooled it to 1400 K in 9 ps and then to 100 K, and relaxed it. r²SCAN at 500 eV (PAW, Γ point, dipole correction) then relaxed it for up to 12 steps, towards 0.12 eV/Å. Atoms tagged 0 stayed where the potentials put them, and those tagged 2 moved as one body. The undoped stacks' and crystalline oxides' values were calculated beforehand in the DFT code, with the same PAW files. A threshold shift is the vacuum step of a blank, which is the same stack with a layer of HfO₂, less this stack's.", "check_against_measurements": "This method missed its check: for six elements, differences between mean shifts were 0.32 V off, where 0.25 was allowed and predicting no change gives 0.44. That supports a large change's direction, and not its size. The other quantities are unchecked. No measured shift was compared for Ga.", "limits": "There is no silicon channel, gate metal or fixed charge, and the layer was put at the interface by hand. The potentials have no explicit long-range electrostatics. PET-MAD's energies favour large dipoles more than r²SCAN's do, so it probably exaggerates differences between layers. The slab's free faces can set its gap. The melt's height is fixed by an assumed volume for each oxide, which the added thickness mostly repeats.", "note": "This is one small glass. Its step scatters from glass to glass by 0.6 to 1.2 V, depending on the layer, so only the mean of many is a prediction. A state's shares are as the DFT code divides it among the atoms, and another division would give other shares.", "zero_of_the_shifts": "The blank only adds HfO₂ to HfO₂, which should shift nothing, yet its vacuum step lies 0.26 ± 0.05 V from that of the stack with no layer, for an unknown cause. So the zero of these shifts is unsure by about that much, and those from the blank were mostly more negative than the measured ones. This layer's mean shift is negative from the blank and positive from the stack with no layer, so the calculation doesn't show which way it moves a threshold.", "threshold_shift_of_all_cells_V": {"mean": -0.124, "standard_error": 0.075, "cells": 127, "mean_from_the_stack_with_no_layer": 0.145}, "r2SCAN": {"vacuum_step_hafnia_less_silica_eV": -0.338, "slab_gap_eV": 3.325, "highest_filled_state_shares": {"Si": 0.0, "O": 0.95, "Hf": 0.05, "Ga": 0.0, "Ta": 0.0}, "lowest_empty_state_shares": {"Si": 0.0, "O": 0.4, "Hf": 0.08, "Ga": 0.0, "Ta": 0.51}, "threshold_shift_V": -0.283, "largest_force_left_eV_per_angstrom": 0.074, "dopants": {"Ga": {"effective_coordination_number": 3.94, "oxygen_bond_angstrom": 1.842, "share_of_its_oxygens_on_Si": 0.29, "share_of_its_oxygens_on_Hf": 0.57}, "Ta": {"effective_coordination_number": 4.89, "oxygen_bond_angstrom": 1.93, "share_of_its_oxygens_on_Si": 0.08, "share_of_its_oxygens_on_Hf": 0.76}}, "Si_O_Si_bridges": 44, "oxygens_on_one_Si": 8, "O_O_bonds": 0}, "structure_from_the_learned_potentials": {"cell_angstrom": [10.5, 10.5, 30.0], "elements": "Si O O Si Si O O O O Si O O O Si O Si O Si O O O O Si O Si Si Si Si O O Si O O O Si Si Si Si O O O O Si O O O Si O O O O O O O O Si O O O O O O O O O Si O Si O Si O Si O O O Hf O O Hf O Hf Hf Hf O O Hf Hf O Hf O O O Hf O Hf O O O O O Hf Hf O O Hf O Hf O O O O O O Hf Hf O O Hf O O O O O Hf O Hf O O O Hf O Hf O O O Hf Hf O O Hf O O O O O Ga O O O O O Ta Ta O O Ga O O Ta O O Ta O O O O Ta O Ta O", "tags": "01111010111010101101110001110011001101001000010100111111110111100010000121221121212121122221121111212221221111211112212212112222221221121211212111111111111111111111111111", "positions_angstrom": [[6.169, 8.598, 8.652], [8.002, 10.164, 12.018], [9.864, 3.165, 9.882], [9.358, 10.141, 11.097], [7.793, 6.018, 11.819], [3.147, 6.063, 6.893], [4.509, 4.996, 14.329], [7.966, 6.501, 6.149], [5.464, 7.886, 9.951], [7.684, 0.672, 13.267], [0.115, 1.034, 16.694], [3.481, 0.656, 8.312], [8.248, 6.831, 13.14], [1.668, 5.991, 7.583], [5.587, 1.022, 16.707], [1.436, 3.488, 6.284], [1.384, 1.194, 13.864], [1.656, 0.307, 12.466], [7.749, 8.847, 8.843], [4.254, 3.255, 12.074], [4.989, 1.298, 10.337], [3.754, 5.85, 10.641], [9.06, 3.06, 6.629], [9.16, 4.525, 7.274], [2.323, 1.757, 8.5], [10.227, 4.058, 11.167], [5.191, 0.948, 15.127], [2.137, 6.151, 10.596], [2.502, 4.258, 5.271], [5.231, 5.897, 5.493], [8.77, 7.841, 9.545], [8.848, 4.781, 11.661], [0.892, 1.212, 9.022], [1.892, 6.64, 9.063], [5.005, 6.816, 11.102], [1.044, 2.832, 13.736], [6.396, 6.218, 6.637], [2.93, 7.948, 12.873], [6.425, 4.864, 7.574], [9.197, 1.808, 7.663], [9.085, 0.401, 14.105], [5.918, 7.503, 7.492], [6.14, 3.351, 6.997], [2.119, 2.193, 6.948], [5.834, 2.175, 8.066], [2.957, 2.798, 9.631], [3.899, 4.96, 5.92], [4.438, 7.774, 12.291], [10.445, 3.09, 5.689], [4.702, 3.563, 6.248], [2.43, 3.6, 13.862], [2.66, 1.21, 11.619], [1.002, 5.014, 10.864], [0.244, 3.072, 12.364], [6.169, 5.814, 11.712], [3.761, 2.198, 10.945], [6.372, 0.289, 14.154], [8.961, 0.7, 9.961], [7.493, 2.953, 6.114], [1.189, 4.941, 17.626], [4.851, 2.42, 14.501], [9.807, 8.75, 10.383], [3.777, 0.998, 19.083], [9.209, 6.753, 8.481], [0.376, 6.528, 6.662], [5.028, 0.92, 8.731], [7.979, 7.001, 10.608], [9.854, 1.72, 9.145], [5.696, 10.062, 8.231], [9.309, 6.097, 7.032], [1.32, 4.409, 7.644], [4.066, 3.575, 13.691], [7.293, 10.046, 22.912], [2.149, 3.717, 21.09], [2.039, 2.31, 24.677], [5.543, 3.682, 23.202], [0.126, 5.503, 20.024], [0.092, 7.485, 17.942], [3.795, 6.266, 24.305], [9.29, 3.988, 17.41], [2.043, 3.68, 23.204], [7.195, 7.34, 20.639], [9.042, 8.932, 23.204], [8.77, 8.577, 20.918], [5.546, 5.12, 24.728], [7.436, 2.251, 20.597], [2.155, 10.07, 19.482], [7.292, 7.52, 22.72], [0.295, 6.267, 24.305], [0.29, 7.519, 22.72], [9.043, 7.562, 24.678], [5.38, 6.124, 20.309], [4.476, 6.526, 15.572], [5.545, 10.37, 24.727], [2.079, 0.337, 15.858], [0.938, 2.813, 19.018], [7.814, 5.753, 19.531], [9.074, 3.339, 21.062], [2.04, 7.56, 24.68], [8.814, 1.714, 18.989], [2.042, 8.931, 23.206], [7.295, 6.267, 24.304], [3.788, 7.519, 22.721], [7.148, 8.423, 18.861], [0.293, 1.018, 24.302], [0.293, 10.045, 22.914], [0.021, 1.802, 20.604], [6.717, 3.3, 18.679], [3.795, 3.863, 19.088], [8.831, 0.751, 21.185], [0.289, 2.269, 22.718], [5.233, 5.601, 17.391], [1.998, 1.094, 20.856], [0.715, 3.056, 17.036], [9.455, 5.736, 18.395], [9.043, 10.37, 24.728], [3.786, 2.269, 22.719], [5.28, 10.366, 18.344], [0.295, 4.796, 22.915], [2.044, 10.369, 24.728], [0.508, 9.364, 15.428], [5.54, 2.312, 24.673], [3.962, 8.983, 19.12], [3.87, 7.668, 20.613], [2.046, 5.119, 24.729], [3.793, 1.018, 24.303], [9.04, 2.312, 24.674], [3.793, 4.795, 22.914], [5.541, 7.561, 24.676], [9.043, 3.683, 23.202], [5.399, 8.834, 16.873], [7.294, 1.018, 24.301], [3.792, 10.045, 22.914], [2.376, 2.185, 16.426], [2.211, 8.807, 21.017], [5.542, 8.933, 23.204], [3.615, 2.377, 20.584], [7.288, 2.271, 22.717], [6.632, 0.503, 19.672], [8.615, 10.057, 19.55], [9.044, 5.12, 24.728], [2.806, 6.871, 16.762], [7.294, 4.798, 22.912], [2.78, 6.301, 19.67], [8.437, 8.621, 15.404], [8.058, 2.627, 17.596], [8.158, 6.588, 17.018], [6.438, 7.088, 15.332], [1.915, 7.203, 11.819], [2.038, 9.495, 17.377], [0.0, 3.194, 14.92], [1.199, 7.737, 16.5], [5.468, 4.751, 18.984], [5.54, 3.192, 20.984], [0.14, 10.414, 19.459], [8.591, 3.001, 14.551], [8.184, 10.007, 17.377], [8.194, 1.83, 15.966], [7.158, 8.27, 16.89], [7.805, 2.275, 13.067], [10.408, 6.679, 15.362], [1.728, 4.814, 19.485], [2.37, 9.465, 12.894], [8.163, 4.726, 14.848], [0.207, 0.111, 11.84], [3.844, 0.056, 15.044], [9.348, 10.404, 15.854], [2.995, 7.478, 14.406], [8.529, 6.524, 14.978], [5.63, 8.588, 21.143]]}, "structure_after_r2SCAN": {"cell_angstrom": [10.5, 10.5, 30.0], "elements": "Si O O Si Si O O O O Si O O O Si O Si O Si O O O O Si O Si Si Si Si O O Si O O O Si Si Si Si O O O O Si O O O Si O O O O O O O O Si O O O O O O O O O Si O Si O Si O Si O O O Hf O O Hf O Hf Hf Hf O O Hf Hf O Hf O O O Hf O Hf O O O O O Hf Hf O O Hf O Hf O O O O O O Hf Hf O O Hf O O O O O Hf O Hf O O O Hf O Hf O O O Hf Hf O O Hf O O O O O Ga O O O O O Ta Ta O O Ga O O Ta O O Ta O O O O Ta O Ta O", "tags": "01111010111010101101110001110011001101001000010100111111110111100010000121221121212121122221121111212221221111211112212212112222221221121211212111111111111111111111111111", "positions_angstrom": [[6.169, 8.598, 8.652], [7.943, 9.992, 11.942], [9.893, 3.151, 9.875], [9.329, 10.102, 11.069], [7.816, 5.946, 11.785], [3.147, 6.063, 6.893], [4.456, 4.682, 14.48], [7.966, 6.501, 6.149], [5.489, 7.864, 9.936], [7.561, 0.353, 13.285], [-0.064, 0.604, 16.741], [3.481, 0.656, 8.312], [8.171, 6.585, 13.217], [1.668, 5.991, 7.583], [5.453, 0.43, 16.768], [1.436, 3.488, 6.284], [1.319, 0.974, 13.882], [1.62, 0.126, 12.478], [7.749, 8.847, 8.843], [4.152, 3.032, 12.224], [4.981, 1.254, 10.344], [3.789, 5.784, 10.559], [9.06, 3.06, 6.629], [9.16, 4.525, 7.274], [2.323, 1.757, 8.5], [10.271, 3.99, 11.189], [5.047, 0.549, 15.185], [2.17, 6.064, 10.572], [2.502, 4.258, 5.271], [5.231, 5.897, 5.493], [8.788, 7.85, 9.539], [8.884, 4.731, 11.6], [0.892, 1.212, 9.022], [1.892, 6.64, 9.063], [5.023, 6.759, 11.044], [0.949, 2.61, 13.808], [6.396, 6.218, 6.637], [2.969, 7.793, 12.89], [6.425, 4.864, 7.574], [9.197, 1.808, 7.663], [8.914, -0.031, 14.151], [5.918, 7.503, 7.492], [6.14, 3.351, 6.997], [2.119, 2.193, 6.948], [5.834, 2.175, 8.066], [2.936, 2.735, 9.7], [3.899, 4.96, 5.92], [4.451, 7.711, 12.23], [10.445, 3.09, 5.689], [4.702, 3.563, 6.248], [2.338, 3.346, 14.051], [2.639, 0.986, 11.598], [1.062, 4.906, 10.84], [0.24, 3.008, 12.414], [6.205, 5.747, 11.578], [3.713, 2.058, 11.003], [6.214, -0.036, 14.128], [8.951, 0.729, 9.992], [7.493, 2.953, 6.114], [0.996, 4.448, 17.757], [4.715, 2.068, 14.649], [9.869, 8.791, 10.265], [3.57, 0.404, 19.175], [9.209, 6.753, 8.481], [0.376, 6.528, 6.662], [5.028, 0.92, 8.731], [8.098, 7.064, 10.713], [9.854, 1.72, 9.145], [5.696, 10.062, 8.231], [9.309, 6.097, 7.032], [1.32, 4.409, 7.644], [3.974, 3.28, 13.86], [7.053, 9.411, 23.015], [1.908, 3.098, 21.192], [1.8, 1.675, 24.781], [5.304, 3.047, 23.306], [-0.07, 4.972, 20.151], [-0.047, 7.052, 18.094], [3.555, 5.63, 24.408], [9.088, 3.507, 17.51], [1.803, 3.045, 23.308], [6.975, 6.79, 20.736], [8.803, 8.297, 23.308], [8.531, 8.022, 21.003], [5.306, 4.485, 24.832], [7.192, 1.688, 20.703], [1.92, 9.494, 19.584], [7.052, 6.885, 22.824], [0.055, 5.632, 24.408], [0.05, 6.884, 22.824], [8.803, 6.926, 24.781], [5.199, 5.535, 20.401], [4.345, 6.247, 15.704], [5.305, 9.735, 24.831], [1.9, -0.063, 15.888], [0.713, 2.278, 19.106], [7.697, 5.297, 19.604], [8.838, 2.762, 21.165], [1.8, 6.925, 24.783], [8.58, 1.186, 19.086], [1.802, 8.296, 23.31], [7.055, 5.632, 24.407], [3.548, 6.884, 22.825], [6.87, 7.934, 18.937], [0.053, 0.382, 24.406], [0.053, 9.41, 23.018], [-0.208, 1.245, 20.704], [6.49, 2.814, 18.775], [3.55, 3.25, 19.169], [8.6, 0.187, 21.266], [0.049, 1.634, 22.822], [4.989, 5.124, 17.49], [1.77, 0.501, 20.937], [0.538, 2.581, 17.132], [9.315, 5.259, 18.494], [8.803, 9.735, 24.832], [3.547, 1.634, 22.822], [5.045, 9.771, 18.429], [0.055, 4.161, 23.018], [1.804, 9.734, 24.832], [0.308, 8.962, 15.488], [5.301, 1.677, 24.777], [3.732, 8.379, 19.192], [3.645, 7.088, 20.716], [1.806, 4.484, 24.833], [3.554, 0.383, 24.406], [8.8, 1.677, 24.777], [3.554, 4.16, 23.018], [5.301, 6.926, 24.78], [8.804, 3.048, 23.306], [5.159, 8.18, 16.897], [7.054, 0.383, 24.404], [3.553, 9.41, 23.018], [2.216, 1.741, 16.535], [1.982, 8.205, 21.099], [5.303, 8.298, 23.307], [3.392, 1.78, 20.68], [7.049, 1.636, 22.821], [6.389, -0.037, 19.738], [8.394, 9.516, 19.644], [8.804, 4.485, 24.832], [2.548, 6.407, 16.715], [7.054, 4.162, 23.016], [2.631, 5.675, 19.771], [8.236, 8.234, 15.468], [7.858, 2.145, 17.716], [8.076, 6.202, 17.113], [6.385, 6.593, 15.415], [1.955, 7.047, 11.84], [1.883, 9.086, 17.418], [-0.133, 2.822, 14.997], [0.979, 7.357, 16.61], [5.177, 4.203, 19.045], [5.293, 2.588, 21.098], [-0.086, 9.868, 19.526], [8.468, 2.607, 14.683], [8.024, 9.515, 17.478], [8.018, 1.397, 16.047], [7.0, 7.798, 16.98], [7.732, 1.952, 13.155], [10.249, 6.304, 15.458], [1.504, 4.236, 19.616], [2.287, 9.267, 12.941], [8.066, 4.342, 14.874], [0.151, 0.034, 11.871], [3.679, -0.31, 15.081], [9.138, 9.985, 15.915], [3.114, 7.251, 14.385], [8.372, 6.136, 15.026], [5.391, 8.006, 21.238]]}, "run_times": ["melt and quench of 2 cells with the learned potential PET-MAD, 64 runs (170 atoms): 2,412 to 5,219 s each on 4 vCPUs (AMD EPYC, Intel Xeon).", "r²SCAN relaxation, 128 runs (170 atoms): 120 to 754 s each on 16 vCPUs (AMD EPYC, Intel Xeon).", "HSE06 single point, 4 runs (170 atoms): 473 to 785 s each on 16 vCPUs (AMD EPYC, Intel Xeon)."]}